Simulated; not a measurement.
{"formula": "Ti6AuSb", "space_group": "Pm-3", "property": "magnetic moments under pressure", "method": {"name": "r²SCAN, from cells of slightly less and more volume with the shape and atoms relaxed, at 0 K", "program": "dft", "known_error": "In our tests of r²SCAN on three strongly magnetic metals, the net moment's fall with pressure was within 12% of the measured one in two of them, but three times too small in YFe₂, and in 29 crystals whose d ln m/d ln V was 1 or more, another meta-GGA found no magnetic order in half, and typically differed by a factor of two in the rest."}, "notes": ["The values leave out spin–orbit coupling."], "caution": "The crystal's structure or ground state is in some doubt; see the notes after the results.", "structure": {"cell": {"a": 5.142}, "sites": [["Ti", "6f", 0.2431, 0, 0.5], ["Au", "1a", 0, 0, 0], ["Sb", "1b", 0.5, 0.5, 0.5]], "relaxed_in": "r²SCAN", "starting_structure": "a calculated one from the Open Quantum Materials Database"}, "values": {"log_moment_slope_with_log_volume": 19.2, "hydrostatic_bulk_modulus_GPa": 126}, "ground_state": {"method": "r²SCAN", "program": "dft", "energy_above_hull_meV_per_atom": 1, "magnetic_order": "antiferromagnetic", "kind_of_order_is_decided_in_this_method": false}, "notes_on_the_results": {"notes": ["With 2% less and more volume (steps of 0.02 in ln V), and the shape and atoms relaxed, in the same magnetic order, the pressure changes by +2.66 and −2.40 GPa, which is a bulk modulus of 126 GPa.", "The integral of the spin density's size, which is 0.23 μB per atom, changes by −41.59% when squeezed and by +35.09% when stretched, so d ln m/d ln V is 19.17.", "The remaining notes are on the crystal's structure and ground state.", "The magnetic order is undecided, since the lowest states are too close to rank with confidence. Only some starts reach its moments, and DFT often gives such a metal moments that the real one lacks, so this one's may not be real."]}, "run_times": {"this_property": ["r²SCAN relaxation in a fixed cell, 5 runs (16 atoms, 7×7×7 k-mesh, spin-polarised): from 55 s (1 step) to 1.7 min (3 steps) on 16 vCPUs (AMD EPYC), summing to 6.6 min."]}}